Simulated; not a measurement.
{"formula": "BaMgPF", "space_group": "P4/nmm", "property": "Seebeck coefficient against doping and temperature", "of": {"carriers": "electrons"}, "method": {"name": "Boltzmann equation at a constant relaxation time, on r²SCAN's bands with spin–orbit coupling", "program": "The DFT code and BoltzTraP2 26.3.1", "known_error": "In our only tests with gaps over 1 eV in r²SCAN, on three oxides and TiCoSb, whose gaps reach 2.2 eV, it fell short of all 14 measured coefficients, typically by a third. Our checks add no k-points between the lines that a note describes, so a value can occasionally be off by several times what they show, above all where many bands cross near an edge, as in a supercell."}, "notes": ["Each mass is that of one parabolic band with as many electrons and the same conductivity or Seebeck coefficient.", "The values without an axis are for grains of all orientations side by side.", "While one sign of carrier conducts, the coefficient depends on how the relaxation time changes with energy, and not on its length. The second set of values has scattering in proportion to the density of states, which in doped crystals missed measurements by more, nearly always falling short, and sometimes had the wrong sign.", "Doping only moves the Fermi level in the static crystal's bands, which is crude at 10²¹ per cm³. Phonon drag and polarons are left out, and whether the crystal can be so doped or so heated isn't calculated.", "The remaining notes are on the crystal's structure and ground state.", "The gap in r²SCAN is typically 20 to 30% too narrow, by our tests."], "caution": "Some of these results are doubtful; see the notes after them.", "values": {"net_doping_per_cm3": [1e+18, 1e+19, 1e+20, 1e+21], "seebeck_coefficient_microvolt_per_K": {"300 K": [-415, -224, -78, -21], "600 K": [-511, -316, -142, -46], "900 K": [-570, -374, -190, -73]}, "seebeck_coefficient_with_scattering_by_density_of_states_microvolt_per_K": {"300 K": [-365, -177, -42, -8], "600 K": [-453, -258, -89, -16], "900 K": [-507, -310, -130, -23]}, "seebeck_coefficient_by_axis_microvolt_per_K": {"a": {"300 K": [-416, -225, -80, -23], "600 K": [-514, -319, -147, -49], "900 K": [-577, -380, -197, -75]}, "c": {"300 K": [-414, -223, -72, -3], "600 K": [-500, -304, -122, -19], "900 K": [-545, -348, -158, -49]}}, "conductivity_over_relaxation_time_1e18_per_ohm_m_s": {"300 K": [0.051, 0.5, 4.6, 31], "600 K": [0.047, 0.46, 4.3, 31], "900 K": [0.043, 0.43, 4.1, 31]}, "conductivity_over_relaxation_time_by_axis_1e18_per_ohm_m_s": {"a": {"300 K": [0.059, 0.58, 5.3, 42], "600 K": [0.055, 0.54, 5.1, 42], "900 K": [0.051, 0.51, 4.9, 42]}, "c": {"300 K": [0.035, 0.34, 3.0, 8.4], "600 K": [0.031, 0.31, 2.7, 8.6], "900 K": [0.026, 0.26, 2.3, 9.0]}}, "fermi_level_above_the_conduction_band_bottom_eV": {"300 K": [-0.06, 0.01, 0.13, 0.49], "600 K": [-0.18, -0.05, 0.11, 0.49], "900 K": [-0.32, -0.14, 0.07, 0.47]}, "conductivity_mass_in_electron_masses": {"300 K": [0.56, 0.56, 0.62, 0.91], "600 K": [0.6, 0.61, 0.65, 0.9], "900 K": [0.65, 0.66, 0.69, 0.91]}, "seebeck_mass_in_electron_masses": {"300 K": [0.54, 0.55, 0.58, 0.7], "600 K": [0.57, 0.58, 0.61, 0.77], "900 K": [0.61, 0.61, 0.63, 0.84]}, "highest_power_factor_over_relaxation_time_1e10_W_per_m_K2_s": {"300 K": 3.1, "600 K": 8.7, "900 K": 16}, "doping_at_that_power_factor_per_cm3": {"300 K": 4e+19, "600 K": 1e+20, "900 K": 1e+21}, "seebeck_coefficient_at_that_power_factor_microvolt_per_K": {"300 K": -128, "600 K": -130, "900 K": -73}, "with_a_coefficient_of_at_least_100_microvolt_per_K": {"highest_power_factor_over_relaxation_time_1e10_W_per_m_K2_s": {"900 K": 16}, "doping_at_that_power_factor_per_cm3": {"900 K": 3e+20}, "seebeck_coefficient_at_that_power_factor_microvolt_per_K": {"900 K": -130}}, "gap_of_these_bands_eV": 2.11}, "structure": {"origin_choice": 2, "cell": {"a": 4.319, "c": 9.518}, "sites": [["Ba", "2c", 0.25, 0.25, 0.3404], ["Mg", "2a", 0.75, 0.25, 0], ["P", "2c", 0.25, 0.25, 0.8478], ["F", "2b", 0.75, 0.25, 0.5]], "relaxed_in": "r²SCAN", "starting_structure": "a calculated one, made by putting other elements into a structure from the Materials Project or the Crystallography Open Database and relaxing it with the learned potential PET-OMat"}, "ground_state": {"method": "r²SCAN", "program": "dft", "energy_above_hull_meV_per_atom": 0, "magnetic_order": "none"}, "notes_on_the_results": {"notes": ["The bands have a gap of 2.11 eV, against a gap of 2.14 eV without spin–orbit coupling.", "Within 0.3 eV of their bottom, the conduction bands have minima at Γ (one valley).", "The sums count the calculated bands' states within 1.2 eV of the band edges, with BoltzTraP2's limit on the Fermi function's argument (fd._FD_XMAX) set to 60. For the second set, our script finds the mean squared velocity at each energy in bins of 0.005 meV, on up to eight randomly shifted k-meshes.", "BoltzTraP2 interpolated the bands from 358 k-points that symmetry leaves distinct, and misses further points near the edges by about 1 meV. The crystal's lattice planes lie up to 9.5 Å apart, so each k-point near a band edge was put on a line of 12 across the zone, at right angles to those planes. As a check, the sums were repeated with lines of half as many, and with a Fourier series that is smoother from one line to the next, each time with other random shifts. That changes the given tables of Seebeck coefficients and conductivities by 1% or less, with a coefficient's size taken as at least 86 μV/K and at most 500.", "The highest power factor is sought among the dopings of 10¹⁷ to 10²¹ per cm³ that give the coefficient the carriers' own sign, and leave the Fermi level within 0.5 eV of the gap. At 900 K it is still rising at one of those limits. At 900 K its coefficient is under 100 μV/K in size, so the carriers' own conduction of heat would leave a poor thermoelectric."]}, "run_times": {"this_property": ["r²SCAN+SOC single point with band energies, 2 runs (8 atoms, 64 k-points): 13 s (bands at 32 k-points) and 34 s (bands at 83 k-points) on 4 vCPUs (Intel Xeon 6975P-C).", "r²SCAN+SOC single point with band energies (8 atoms, 64 k-points, bands at 94 k-points): 3 s on one H100 GPU.", "r²SCAN+SOC single point with band energies (8 atoms, 64 k-points, bands at 179 k-points): 79 s on 4 vCPUs (Intel Xeon).", "BoltzTraP2, band interpolation and Boltzmann transport, 3 runs (8 atoms, 7 bands): from 12 s (242 irreducible k-points) to 16 s (358 irreducible k-points) on 4 vCPUs (AMD EPYC), summing to 40 s.", "BoltzTraP2, band interpolation and search for valleys (8 atoms, 7 bands, 185 irreducible k-points): 2 s on 4 vCPUs (Intel Xeon).", "Together these used 11 vCPU-minutes and 3 s of an H100."]}}